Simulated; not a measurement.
{"material": "amorphous Ta₀.₉Be₀.₁O₂.₃₅ on monolayer MoS₂", "family": "amorphous insulators on monolayer channels", "design": {"channel": "MoS2", "host": "Ta", "guest": "Be", "share": 0.1, "nitrogen": 0}, "what": "one periodic stack of amorphous Ta₀.₉Be₀.₁O₂.₃₅ and monolayer MoS₂, with two interfaces", "formula": "Be3Mo12Ta30H8O82S24", "method": "A stack is periodic, with one perfect trigonal prismatic sheet of 12 formula units between the two faces of a film of the insulator. The film was melted and quenched alone by the learned potential PET-MAD, with every mass set to 25 u, and four hydrogens on each face, which extra anions balance (two H₂O in an oxide). Restraints kept it within 21 Å, the anions apart, and each hydrogen on an anion near its face. That potential, with D3's dispersion, laid the sheet on the film and set the stack's height. Then r²SCAN+rVV10 relaxed its atoms for up to about eight steps at Γ, and r²SCAN at one other k-point lined up the sheet and the film's middle by the potentials at their atoms. The insulator's edges are medians over 6 cells of the glass alone, which PET-MAD quenched and r²SCAN relaxed. They are from PBE0 with 1/ε∞ of exact exchange, in one snapshot of PET-MAD's zero-point and 300 K vibrations. The sheet is cut from the 2H crystal, as r²SCAN+rVV10 relaxes that. Its edges are the free sheet's in HSE06, each moved as spin–orbit coupling moves r²SCAN's. The code is our DFT code, but for the crystal, the spin–orbit shifts and the glass's ε∞, which are VASP's.", "check_against_measurements": {"summary": "This method failed its check, against 20 barriers for holes by photoemission on MoS₂ and WS₂ of one or more layers. A change of insulator was 1.31 eV off (root mean square), where 0.5 was allowed and predicting no change gives 1.28. The values were 1.0 eV off, and the worst, one each of TiO₂ and ZnO, 2.5 eV. Three changes of channel on silica were 0.95 eV off, against 0.57. Six conduction edges by internal photoemission were from 0.4 eV too low to 1.4 eV too high. These figures are from before hydrogen was tethered to the anions in the melt. The channel's gap, which the barrier for electrons subtracts, is unchecked, as are the density, the permittivity and the bonds.", "properties": {}}, "caveats": ["The barriers rest on the dipoles of the film's faces, which the potential and the assumed amount of hydrogen set, and the standard errors leave that out. The potential feels no long-range field, and nothing keeps a film unpolarised. So a stack's barriers are for the film's middle, between faces whose own can differ by 2 eV. An insulator that is grown on a sheet may meet it quite differently, and its screening of the sheet's gap isn't included.", "A stack has a gap if r²SCAN gives it over 0.3 eV at its one k-point. The others are averaged in, and the mean is unsound if they are the majority.", "By our own rule, a cell is partly crystallised if its cations' strongest Bragg peak is over half a perfect crystal's. Glassy ones have 0.15 to 0.4 of it, and some lie between.", "The hybrid's gaps of these glasses can miss those of real films by about 2 eV either way. Silica's is 9.9 eV against a measured 8.9 (Afanas'ev and Stesmans, 2000).", "The quick quench leaves defects in some films, such as molecules of water, or silicon with under four anions."], "this_stack": {"electron_barrier_ev": 0.998, "hole_barrier_ev": 2.379, "r2scan_gap_at_one_k_point_ev": 2.137}, "mean_of_all_stacks": {"electron_barrier_ev": 1.167, "hole_barrier_ev": 2.209, "percent_with_a_gap": 100.0}, "partly_crystallised": false, "strongest_bragg_peak_of_the_cations": 0.281, "closest_pair_across_without_hydrogen": {"atoms": "S–O", "angstrom": 2.81}, "hydrogens_on_no_anion": 0, "oxygens_with_two_or_more_hydrogens": 1, "quench_ps": 13.8, "structure_from_learned_potential": {"lattice_angstrom": [[11.0, 0.0, 0.0], [-5.5, 9.526, 0.0], [0.0, 0.0, 26.518]], "sites_fractional": [["Mo", 0.1789, 0.6674, 0.0614], ["S", 0.8457, 0.3337, 0.0034], ["S", 0.8457, 0.3344, 0.1198], ["Mo", 0.3448, 0.0005, 0.0618], ["S", 0.012, 0.6676, 0.003], ["S", 0.0116, 0.6666, 0.1202], ["Mo", 0.179, 0.168, 0.0612], ["S", 0.8475, 0.8361, 0.0034], ["S", 0.8421, 0.8305, 0.1193], ["Mo", 0.3446, 0.5015, 0.0607], ["S", 0.0118, 0.1675, 0.0028], ["S", 0.013, 0.1698, 0.1195], ["Mo", 0.5109, 0.8342, 0.0614], ["S", 0.1788, 0.5021, 0.0023], ["S", 0.1794, 0.5016, 0.1196], ["Mo", 0.5117, 0.3339, 0.0608], ["S", 0.1787, 0.0006, 0.003], ["S", 0.1782, 0.0018, 0.1203], ["Mo", 0.6773, 0.6669, 0.0602], ["S", 0.3453, 0.3346, 0.0022], ["S", 0.3456, 0.3358, 0.1194], ["Mo", 0.8447, 0.0003, 0.0618], ["S", 0.5108, 0.6687, 0.0021], ["S", 0.5112, 0.6676, 0.1194], ["Mo", 0.6779, 0.1666, 0.0616], ["S", 0.3447, 0.8347, 0.0029], ["S", 0.3447, 0.8341, 0.1202], ["Mo", 0.845, 0.5005, 0.0613], ["S", 0.5111, 0.1662, 0.0028], ["S", 0.5115, 0.1681, 0.1201], ["Mo", 0.0119, 0.8339, 0.0618], ["S", 0.6787, 0.5005, 0.0019], ["S", 0.6777, 0.501, 0.1193], ["Mo", 0.0136, 0.3359, 0.0611], ["S", 0.6782, 0.0004, 0.003], ["S", 0.6777, 0.0003, 0.1204], ["O", 0.5266, 0.0834, 0.5309], ["O", 0.7519, 0.7592, 0.9067], ["O", 0.6734, 0.0818, 0.3434], ["O", 0.7712, 0.7091, 0.4318], ["O", 0.0419, 0.1417, 0.4797], ["Ta", 0.9068, 0.9272, 0.6385], ["Ta", 0.7196, 0.8866, 0.7525], ["O", 0.2213, 0.2544, 0.3922], ["O", 0.9624, 0.4399, 0.2984], ["O", 0.5836, 0.2455, 0.8058], ["Ta", 0.9373, 0.7025, 0.4456], ["O", 0.1426, 0.7366, 0.2991], ["O", 0.2663, 0.011, 0.488], ["O", 0.3621, 0.2524, 0.759], ["O", 0.1246, 0.247, 0.2381], ["O", 0.2015, 0.6602, 0.7905], ["O", 0.4724, 0.6273, 0.5602], ["Ta", 0.6628, 0.7135, 0.8495], ["Ta", 0.3753, 0.3699, 0.7024], ["O", 0.8386, 0.567, 0.6597], ["O", 0.002, 0.8109, 0.5025], ["O", 0.8732, 0.077, 0.7467], ["O", 0.352, 0.4159, 0.629], ["Ta", 0.982, 0.2462, 0.7057], ["O", 0.5256, 0.086, 0.7227], ["O", 0.7177, 0.9033, 0.8237], ["Ta", 0.0037, 0.5359, 0.6241], ["Ta", 0.722, 0.4114, 0.8329], ["Ta", 0.9648, 0.1231, 0.5421], ["O", 0.7775, 0.3331, 0.3753], ["Ta", 0.9263, 0.0434, 0.2675], ["O", 0.2734, 0.4323, 0.3182], ["O", 0.0813, 0.0292, 0.2984], ["Ta", 0.4074, 0.1074, 0.7687], ["O", 0.3543, 0.04, 0.2496], ["Ta", 0.4047, 0.2807, 0.5922], ["O", 0.8105, 0.0999, 0.4322], ["O", 0.6601, 0.2717, 0.2692], ["O", 0.8019, 0.1372, 0.5498], ["O", 0.9975, 0.3809, 0.7578], ["O", 0.722, 0.3336, 0.8965], ["O", 0.1627, 0.2825, 0.7027], ["O", 0.1664, 0.5401, 0.2458], ["O", 0.9879, 0.2302, 0.3392], ["Ta", 0.2414, 0.7841, 0.3602], ["Ta", 0.7713, 0.6119, 0.7153], ["Ta", 0.15, 0.8194, 0.6854], ["Ta", 0.7894, 0.254, 0.3089], ["O", 0.9325, 0.5199, 0.8338], ["O", 0.5084, 0.7902, 0.7638], ["O", 0.7597, 0.8945, 0.297], ["O", 0.5139, 0.055, 0.4285], ["Ta", 0.7048, 0.189, 0.4237], ["O", 0.5746, 0.5104, 0.7052], ["O", 0.6192, 0.845, 0.3934], ["O", 0.2836, 0.9841, 0.3609], ["Ta", 0.6031, 0.8153, 0.5538], ["O", 0.9211, 0.0981, 0.6476], ["O", 0.2698, 0.8287, 0.5428], ["Ta", 0.5374, 0.9971, 0.6609], ["Ta", 0.2771, 0.4745, 0.5635], ["Ta", 0.4062, 0.9371, 0.4869], ["O", 0.286, 0.0868, 0.585], ["O", 0.9465, 0.3561, 0.661], ["O", 0.0496, 0.7706, 0.3924], ["O", 0.6442, 0.164, 0.6249], ["O", 0.4609, 0.6434, 0.8526], ["Ta", 0.7001, 0.2455, 0.5572], ["Ta", 0.1693, 0.9223, 0.5452], ["Ta", 0.7709, 0.888, 0.4318], ["O", 0.3761, 0.2606, 0.3164], ["O", 0.6442, 0.5216, 0.8452], ["O", 0.7858, 0.4774, 0.7588], ["O", 0.3357, 0.8842, 0.6608], ["Be", 0.3092, 0.3331, 0.346], ["O", 0.4163, 0.2475, 0.6642], ["O", 0.9219, 0.9783, 0.208], ["O", 0.1946, 0.438, 0.8364], ["O", 0.3528, 0.5064, 0.7478], ["O", 0.0134, 0.9902, 0.5722], ["O", 0.7329, 0.288, 0.4831], ["O", 0.0687, 0.9298, 0.6649], ["O", 0.2665, 0.7716, 0.4401], ["Be", 0.5736, 0.9197, 0.3543], ["O", 0.5097, 0.8428, 0.4964], ["O", 0.9889, 0.7209, 0.7419], ["O", 0.3378, 0.3457, 0.5385], ["O", 0.803, 0.8092, 0.6963], ["O", 0.2466, 0.9534, 0.7393], ["O", 0.0931, 0.2922, 0.568], ["Ta", 0.3608, 0.6348, 0.7928], ["O", 0.7329, 0.7191, 0.7776], ["O", 0.0436, 0.3585, 0.4338], ["O", 0.5396, 0.8932, 0.6], ["O", 0.0768, 0.7392, 0.6129], ["O", 0.3602, 0.0083, 0.8314], ["Ta", 0.1125, 0.381, 0.2836], ["O", 0.6489, 0.9366, 0.6917], ["O", 0.7483, 0.8186, 0.5974], ["Ta", 0.1392, 0.5538, 0.4458], ["O", 0.2443, 0.5359, 0.4991], ["O", 0.4194, 0.8404, 0.3387], ["O", 0.0986, 0.6175, 0.6931], ["O", 0.8702, 0.4251, 0.5739], ["O", 0.9422, 0.9867, 0.3965], ["O", 0.1715, 0.5827, 0.3758], ["O", 0.1716, 0.5444, 0.5998], ["O", 0.9719, 0.5548, 0.4637], ["O", 0.8646, 0.1822, 0.2571], ["Ta", 0.0383, 0.1917, 0.4076], ["Ta", 0.2672, 0.0734, 0.3059], ["O", 0.5843, 0.3355, 0.5702], ["Ta", 0.0097, 0.5627, 0.7682], ["O", 0.7698, 0.902, 0.5039], ["Be", 0.0788, 0.5905, 0.2768], ["H", 0.3356, 0.9481, 0.2392], ["H", 0.1065, 0.2415, 0.202], ["H", 0.5661, 0.2052, 0.2582], ["H", 0.7016, 0.805, 0.2813], ["H", 0.1103, 0.3848, 0.816], ["H", 0.2261, 0.3746, 0.8471], ["H", 0.7934, 0.3552, 0.9215], ["H", 0.4269, 0.0498, 0.8585]]}, "structure_after_r2scan": {"lattice_angstrom": [[11.0, 0.0, 0.0], [-5.5, 9.526, 0.0], [0.0, 0.0, 26.518]], "sites_fractional": [["Mo", 0.2315, 0.6836, 0.0619], ["S", 0.8978, 0.3503, 0.0026], ["S", 0.8984, 0.3506, 0.1201], ["Mo", 0.3982, 0.0172, 0.0619], ["S", 0.0654, 0.684, 0.0027], ["S", 0.0643, 0.6833, 0.1206], ["Mo", 0.2321, 0.1843, 0.0614], ["S", 0.8995, 0.8509, 0.0026], ["S", 0.8976, 0.8487, 0.1198], ["Mo", 0.3982, 0.5172, 0.0618], ["S", 0.0652, 0.1836, 0.0024], ["S", 0.0659, 0.1853, 0.1198], ["Mo", 0.5651, 0.8507, 0.0618], ["S", 0.2325, 0.5181, 0.0025], ["S", 0.2311, 0.5164, 0.1207], ["Mo", 0.5653, 0.3506, 0.0615], ["S", 0.232, 0.0172, 0.0028], ["S", 0.2309, 0.0174, 0.1205], ["Mo", 0.7318, 0.6839, 0.061], ["S", 0.3989, 0.3511, 0.0027], ["S", 0.3986, 0.3505, 0.1205], ["Mo", 0.8985, 0.0168, 0.0616], ["S", 0.5639, 0.6838, 0.0029], ["S", 0.5656, 0.6839, 0.1205], ["Mo", 0.7313, 0.183, 0.0615], ["S", 0.3982, 0.8506, 0.0031], ["S", 0.3982, 0.8504, 0.1208], ["Mo", 0.898, 0.5173, 0.0614], ["S", 0.5641, 0.1829, 0.0029], ["S", 0.5655, 0.1841, 0.1206], ["Mo", 0.0649, 0.8503, 0.0616], ["S", 0.7315, 0.5175, 0.0023], ["S", 0.7319, 0.5176, 0.1203], ["Mo", 0.0655, 0.3511, 0.0611], ["S", 0.7315, 0.0163, 0.0026], ["S", 0.7323, 0.0173, 0.1206], ["O", 0.505, 0.0708, 0.5294], ["O", 0.7413, 0.7652, 0.9067], ["O", 0.6477, 0.0804, 0.3469], ["O", 0.7567, 0.7053, 0.4338], ["O", 0.0258, 0.1213, 0.4762], ["Ta", 0.8864, 0.9242, 0.6373], ["Ta", 0.7039, 0.8825, 0.7522], ["O", 0.2072, 0.2386, 0.3911], ["O", 0.9352, 0.4347, 0.2929], ["O", 0.5688, 0.2451, 0.8059], ["Ta", 0.9165, 0.6878, 0.4496], ["O", 0.105, 0.7311, 0.303], ["O", 0.2352, 0.971, 0.488], ["O", 0.3477, 0.2487, 0.7568], ["O", 0.0881, 0.2757, 0.2496], ["O", 0.1901, 0.6597, 0.7886], ["O", 0.4494, 0.6166, 0.56], ["Ta", 0.6503, 0.7118, 0.8502], ["Ta", 0.3584, 0.3653, 0.7], ["O", 0.8292, 0.5707, 0.6592], ["O", 0.9774, 0.7791, 0.5103], ["O", 0.8568, 0.076, 0.7474], ["O", 0.3269, 0.402, 0.6274], ["Ta", 0.9643, 0.2417, 0.706], ["O", 0.5088, 0.0811, 0.7217], ["O", 0.7007, 0.899, 0.8229], ["Ta", 0.9827, 0.5259, 0.6239], ["Ta", 0.7108, 0.4107, 0.8332], ["Ta", 0.9405, 0.1071, 0.5371], ["O", 0.7675, 0.3296, 0.3761], ["Ta", 0.9182, 0.0574, 0.2676], ["O", 0.2968, 0.4468, 0.3262], ["O", 0.0859, 0.0528, 0.296], ["Ta", 0.3963, 0.1068, 0.7684], ["O", 0.3512, 0.0502, 0.2487], ["Ta", 0.3785, 0.261, 0.5904], ["O", 0.7945, 0.0925, 0.4331], ["O", 0.6346, 0.2777, 0.2714], ["O", 0.7811, 0.1301, 0.5484], ["O", 0.9836, 0.3805, 0.757], ["O", 0.7192, 0.333, 0.8958], ["O", 0.1448, 0.2783, 0.7036], ["O", 0.1739, 0.5646, 0.2597], ["O", 0.9788, 0.2363, 0.3396], ["Ta", 0.2194, 0.7819, 0.3601], ["Ta", 0.7553, 0.6092, 0.715], ["Ta", 0.134, 0.8198, 0.6869], ["Ta", 0.7673, 0.2544, 0.3064], ["O", 0.9207, 0.5192, 0.8333], ["O", 0.4935, 0.7853, 0.7623], ["O", 0.771, 0.8895, 0.2976], ["O", 0.493, 0.0454, 0.4285], ["Ta", 0.6864, 0.178, 0.4208], ["O", 0.5596, 0.5037, 0.7024], ["O", 0.5996, 0.8398, 0.3912], ["O", 0.2642, 0.9774, 0.3605], ["Ta", 0.5808, 0.8051, 0.5527], ["O", 0.9038, 0.0957, 0.6483], ["O", 0.2638, 0.8081, 0.5436], ["Ta", 0.5202, 0.991, 0.6597], ["Ta", 0.2538, 0.461, 0.5613], ["Ta", 0.3872, 0.9274, 0.4856], ["O", 0.2641, 0.0646, 0.5831], ["O", 0.9256, 0.3519, 0.6611], ["O", 0.0394, 0.7736, 0.4006], ["O", 0.624, 0.1559, 0.6232], ["O", 0.448, 0.6406, 0.8517], ["Ta", 0.6814, 0.2367, 0.5545], ["Ta", 0.1497, 0.8851, 0.5513], ["Ta", 0.749, 0.8799, 0.4304], ["O", 0.3821, 0.2616, 0.321], ["O", 0.6349, 0.5214, 0.8474], ["O", 0.7713, 0.4763, 0.7587], ["O", 0.3176, 0.8829, 0.6595], ["Be", 0.3147, 0.3323, 0.3505], ["O", 0.394, 0.2364, 0.6622], ["O", 0.9224, 0.0047, 0.2069], ["O", 0.1795, 0.4351, 0.835], ["O", 0.3414, 0.5029, 0.7464], ["O", 0.991, 0.9862, 0.5723], ["O", 0.7094, 0.2768, 0.4817], ["O", 0.0479, 0.9216, 0.6631], ["O", 0.2534, 0.7489, 0.4346], ["Be", 0.5501, 0.9163, 0.3536], ["O", 0.4957, 0.8326, 0.4937], ["O", 0.9751, 0.7199, 0.7423], ["O", 0.3159, 0.3326, 0.5372], ["O", 0.7866, 0.8057, 0.6963], ["O", 0.2307, 0.9504, 0.7393], ["O", 0.0696, 0.2799, 0.5622], ["Ta", 0.347, 0.6293, 0.7922], ["O", 0.7196, 0.7157, 0.7778], ["O", 0.0326, 0.3433, 0.4331], ["O", 0.5193, 0.8834, 0.5992], ["O", 0.0623, 0.7354, 0.6083], ["O", 0.3478, 0.0023, 0.8299], ["Ta", 0.1282, 0.4198, 0.3031], ["O", 0.6356, 0.9346, 0.6907], ["O", 0.7269, 0.8126, 0.5975], ["Ta", 0.1217, 0.5377, 0.4419], ["O", 0.2238, 0.5236, 0.4973], ["O", 0.395, 0.8329, 0.337], ["O", 0.0834, 0.6175, 0.6913], ["O", 0.847, 0.4175, 0.5738], ["O", 0.9163, 0.9744, 0.3926], ["O", 0.1429, 0.5568, 0.368], ["O", 0.1477, 0.5308, 0.5985], ["O", 0.9569, 0.5388, 0.4604], ["O", 0.8022, 0.1454, 0.2607], ["Ta", 0.0239, 0.1764, 0.4053], ["Ta", 0.2632, 0.0792, 0.3059], ["O", 0.558, 0.3205, 0.5681], ["Ta", 0.9979, 0.5624, 0.7681], ["O", 0.7555, 0.8981, 0.5039], ["Be", 0.0519, 0.5896, 0.2771], ["H", 0.3322, 0.9618, 0.2343], ["H", 0.1179, 0.2894, 0.2146], ["H", 0.5469, 0.2083, 0.256], ["H", 0.7201, 0.8001, 0.281], ["H", 0.0968, 0.3777, 0.8142], ["H", 0.2045, 0.3742, 0.8527], ["H", 0.7972, 0.3516, 0.9174], ["H", 0.4119, 0.0403, 0.8579]]}, "definitions": "The barrier for holes is the channel's valence edge less the insulator's, and that for electrons is the insulator's conduction edge less the channel's. By our own rule, the glass's valence edge passes over one filled level for every 20 anions, which in oxides usually puts it 0.2 to 0.7 eV under the highest, and with nitrogen can put it further. Its conduction edge passes over up to as many empty levels that are spread over fewer than ten atoms.", "run_times": ["r²SCAN and HSE06 on the channel in our DFT code, 2 runs (3 to 12 atoms): 8 to 30 s each on 16 vCPUs (AMD EPYC, Intel Xeon).", "melt, quench and vibrations of the glass with PET-MAD, 6 runs (97 atoms): 1,395 to 1,918 s each on 4 vCPUs (AMD EPYC).", "r²SCAN relaxation of the glass in our DFT code, 6 runs (97 atoms): 263 to 558 s each on 16 vCPUs (AMD EPYC, Intel Xeon).", "levels of the glass in our DFT code, once with HSE06 and twice with dielectric-dependent PBE0, 6 runs (97 atoms): 185 to 330 s each on 16 vCPUs (AMD EPYC).", "melt and quench of the film with PET-MAD, 16 runs (123 atoms): 1,360 to 2,225 s each on 4 vCPUs (AMD EPYC).", "relaxation of the sheet on the film with PET-MAD and D3, 16 runs (159 atoms): 484 to 1,127 s each on 4 vCPUs (AMD EPYC).", "r²SCAN+rVV10 relaxation of the stack in our DFT code, 16 runs (159 atoms): 62 to 156 s each on 16 vCPUs (AMD EPYC, Intel Xeon)."]}